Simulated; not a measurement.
{"material": "amorphous SiO₂/largely crystalline HfO₂ with an oxide layer of 75% Ac and 25% Pm", "family": "dipole layers between amorphous silica and largely crystalline hafnia", "design": {"dopant": "Ac", "codopant": "Pm", "share": 25}, "added_cations_1e14_per_cm2": {"Ac": 5.44, "Pm": 1.81}, "method": "Learned potentials made this structure. NEP89 quenched the two films, and PET-MAD relaxed them, and then, with every mass set to 25 u, melted the middle of the stack at 5000 K, held it at 3200 K for 4.5 ps, cooled it to 1400 K in 9 ps and then to 100 K, and relaxed it. r²SCAN in our DFT code at 500 eV (PAW, Γ point, dipole correction) then relaxed it for up to 12 steps, towards 0.12 eV/Å. Atoms tagged 0 stayed where the potentials put them, and those tagged 2 moved as one body. The undoped stacks' and crystalline oxides' values were calculated beforehand in our DFT code, with the same PAW files. A threshold shift is the vacuum step of a blank, which is the same stack with a layer of HfO₂, less this stack's. The learned potential is poor for open 4f shells, so it melted La in place of Pm, and only the DFT relaxation tells the two apart. There Pm is trivalent, with its 4f electrons held in the core, so their levels are left out of the gap.", "check_against_measurements": "This method missed its check: for six elements, differences between mean shifts were 0.32 V off, where 0.25 was allowed and predicting no change gives 0.44. That supports a large change's direction, and not its size. The other quantities are unchecked. No measured shift was compared for Ac. No measured shift was compared for Pm.", "limits": "There is no silicon channel, gate metal or fixed charge, and the layer was put at the interface by hand. The potentials have no explicit long-range electrostatics. PET-MAD's energies favour large dipoles more than r²SCAN's do, so it probably exaggerates differences between layers. The slab's free faces can set its gap. The melt's height is fixed by an assumed volume for each oxide, which the added thickness mostly repeats.", "note": "This is one small glass. Its step scatters from glass to glass by 0.6 to 1.2 V, depending on the layer, so only the mean of many is a prediction. A state's shares are as our DFT code divides it among the atoms, and another division would give other shares.", "caution": "Some of these results are doubtful; see the notes after them.", "zero_of_the_shifts": "The blank only adds HfO₂ to HfO₂, which should shift nothing, yet its vacuum step lies 0.26 ± 0.05 V from that of the stack with no layer, for an unknown cause. So the zero of these shifts is unsure by about that much, and those from the blank were mostly more negative than the measured ones.", "threshold_shift_of_all_cells_V": {"mean": -0.536, "standard_error": 0.059, "cells": 127, "mean_from_the_stack_with_no_layer": -0.267}, "r2SCAN": {"vacuum_step_hafnia_less_silica_eV": -1.423, "slab_gap_eV": 4.025, "highest_filled_state_shares": {"Si": 0.01, "O": 0.92, "Hf": 0.01, "Ac": 0.06, "Pm": 0.0}, "lowest_empty_state_shares": {"Si": 0.0, "O": 0.46, "Hf": 0.45, "Ac": 0.0, "Pm": 0.09}, "threshold_shift_V": -0.085, "largest_force_left_eV_per_angstrom": 0.059, "dopants": {"Ac": {"effective_coordination_number": 5.99, "oxygen_bond_angstrom": 2.55, "share_of_its_oxygens_on_Si": 0.44, "share_of_its_oxygens_on_Hf": 0.56}, "Pm": {"effective_coordination_number": 4.68, "oxygen_bond_angstrom": 2.348, "share_of_its_oxygens_on_Si": 0.18, "share_of_its_oxygens_on_Hf": 0.82}}, "Si_O_Si_bridges": 42, "oxygens_on_one_Si": 12, "O_O_bonds": 0}, "structure_from_the_learned_potentials": {"cell_angstrom": [10.5, 10.5, 30.0], "elements": "Si O O O O O O Si O Si O O Si O Si Si O O O O O O O Si O Si Si Si O Si O O Si O Si O O O Si Si O O O O O O Si Si O O O O O O Si Si O O O O O Si Si O O O O Si O Si O Si O Hf Hf O Hf Hf Hf O O Hf Hf O O Hf Hf O Hf O O O O O O O Hf O Hf Hf O O O Hf O O O O O O Hf O O Hf O O O Hf O O O Hf O O O Hf O Hf O O O O O O O Hf Hf O Hf Hf O O O O Ac O O O O Ac O O O Ac O Pm Pm Ac O Ac Ac O O O", "tags": "00010101010100010110011010101001110000010110100111100011001011001011111012222121222122121121212221111221221122111111122222211221112121211221211111111111111111111111", "positions_angstrom": [[4.192, 7.309, 6.337], [10.113, 2.678, 7.013], [5.676, 0.878, 5.215], [5.062, 1.743, 12.349], [7.445, 2.252, 6.721], [3.793, 10.107, 11.739], [2.158, 2.069, 6.492], [8.176, 3.807, 13.112], [2.629, 6.923, 6.11], [3.538, 1.114, 12.271], [1.363, 6.406, 8.438], [1.769, 6.731, 11.02], [7.486, 5.762, 8.672], [6.693, 7.176, 8.558], [5.198, 10.013, 6.034], [8.105, 0.371, 9.795], [8.448, 8.192, 6.471], [7.985, 5.033, 10.05], [9.818, 6.805, 10.366], [10.499, 6.681, 6.07], [5.989, 3.708, 5.347], [2.666, 2.021, 11.194], [0.686, 8.886, 9.856], [3.377, 1.341, 7.287], [0.625, 9.887, 12.396], [1.363, 6.176, 6.81], [0.216, 8.741, 18.35], [5.959, 2.256, 6.097], [6.422, 9.407, 12.481], [1.162, 3.162, 7.173], [6.44, 9.789, 7.055], [8.84, 5.154, 12.359], [0.815, 7.257, 9.801], [9.066, 10.434, 11.047], [8.837, 1.728, 7.318], [5.156, 6.067, 5.978], [8.263, 9.516, 8.874], [6.666, 4.734, 7.717], [5.213, 7.354, 9.175], [1.749, 5.156, 11.489], [4.788, 8.552, 5.431], [4.513, 7.814, 12.934], [4.961, 5.89, 9.799], [4.737, 2.256, 7.197], [7.391, 2.808, 12.067], [1.644, 3.34, 8.729], [6.424, 5.077, 6.123], [4.946, 8.982, 11.904], [10.463, 3.226, 16.414], [5.415, 3.408, 10.371], [3.074, 4.517, 10.849], [8.926, 6.031, 7.988], [8.643, 1.626, 8.925], [3.774, 10.405, 6.703], [6.117, 2.247, 11.225], [9.407, 5.314, 10.831], [4.245, 7.67, 7.935], [7.83, 5.786, 5.623], [5.186, 8.427, 10.368], [1.404, 4.589, 6.487], [1.79, 4.938, 13.076], [0.227, 10.132, 10.873], [8.938, 6.659, 6.478], [8.978, 0.225, 6.706], [2.812, 1.15, 13.682], [2.813, 1.052, 8.785], [0.327, 4.491, 10.884], [1.91, 1.967, 9.737], [0.628, 1.033, 10.114], [4.676, 4.772, 10.932], [5.179, 5.217, 12.38], [8.029, 9.513, 7.263], [4.9, 5.306, 16.481], [9.597, 1.569, 24.358], [4.349, 9.402, 23.257], [0.85, 7.963, 24.782], [6.098, 1.567, 24.359], [2.592, 8.983, 20.559], [9.597, 6.818, 24.357], [7.444, 10.403, 16.021], [2.599, 8.286, 22.965], [7.847, 9.405, 23.26], [2.598, 6.815, 24.354], [2.408, 7.064, 20.331], [0.844, 5.522, 24.724], [0.848, 4.152, 23.256], [9.488, 5.803, 20.492], [7.843, 5.525, 24.731], [2.589, 5.197, 20.488], [2.602, 4.795, 18.529], [7.849, 2.717, 24.784], [10.284, 7.372, 19.183], [6.098, 3.038, 22.969], [2.614, 4.01, 15.751], [7.849, 7.966, 24.785], [4.347, 7.963, 24.783], [7.846, 4.155, 23.258], [5.554, 2.558, 16.555], [8.053, 8.244, 16.31], [6.488, 8.403, 19.983], [6.607, 7.277, 15.35], [2.598, 3.035, 22.964], [4.346, 2.714, 24.783], [3.893, 3.791, 17.221], [7.843, 0.276, 24.733], [9.586, 0.316, 22.773], [6.585, 1.401, 19.43], [3.778, 2.226, 18.564], [0.85, 2.714, 24.782], [2.593, 0.311, 22.772], [10.054, 1.374, 16.885], [9.436, 1.898, 20.294], [4.362, 4.222, 21.097], [2.962, 0.462, 18.046], [10.073, 0.655, 15.076], [5.186, 6.892, 19.882], [7.854, 9.56, 21.068], [0.848, 9.402, 23.256], [9.596, 8.29, 22.969], [6.093, 0.314, 22.773], [0.844, 0.272, 24.726], [4.348, 4.152, 23.256], [2.594, 5.561, 22.771], [0.74, 4.701, 21.018], [8.878, 6.387, 16.505], [6.098, 6.815, 24.358], [6.092, 5.564, 22.771], [6.108, 5.343, 20.589], [1.845, 9.018, 18.521], [7.682, 6.821, 20.544], [4.348, 0.272, 24.728], [9.996, 10.198, 18.714], [6.099, 8.288, 22.969], [4.571, 9.376, 21.026], [9.585, 5.565, 22.772], [6.352, 0.96, 17.37], [8.039, 2.976, 19.438], [9.597, 3.039, 22.969], [2.598, 1.566, 24.356], [9.549, 0.027, 20.686], [4.347, 5.521, 24.727], [8.223, 2.179, 17.553], [7.924, 4.291, 21.13], [0.727, 9.455, 21.168], [7.032, 7.003, 13.132], [7.207, 8.62, 18.196], [2.738, 0.447, 19.992], [10.25, 8.617, 16.8], [9.262, 4.641, 18.917], [3.66, 6.039, 14.424], [7.248, 4.556, 14.167], [9.27, 2.81, 13.68], [8.853, 8.601, 14.32], [7.177, 4.709, 16.536], [1.534, 0.972, 16.809], [0.759, 9.014, 14.588], [4.68, 1.506, 20.734], [0.587, 5.593, 17.041], [4.76, 10.275, 17.66], [1.164, 2.742, 14.232], [8.083, 0.336, 13.644], [6.366, 4.209, 18.979], [6.695, 0.945, 10.406], [1.728, 7.058, 15.328]]}, "structure_after_r2SCAN": {"cell_angstrom": [10.5, 10.5, 30.0], "elements": "Si O O O O O O Si O Si O O Si O Si Si O O O O O O O Si O Si Si Si O Si O O Si O Si O O O Si Si O O O O O O Si Si O O O O O O Si Si O O O O O Si Si O O O O Si O Si O Si O Hf Hf O Hf Hf Hf O O Hf Hf O O Hf Hf O Hf O O O O O O O Hf O Hf Hf O O O Hf O O O O O O Hf O O Hf O O O Hf O O O Hf O O O Hf O Hf O O O O O O O Hf Hf O Hf Hf O O O O Ac O O O O Ac O O O Ac O Pm Pm Ac O Ac Ac O O O", "tags": "00010101010100010110011010101001110000010110100111100011001011001011111012222121222122121121212221111221221122111111122222211221112121211221211111111111111111111111", "positions_angstrom": [[4.192, 7.309, 6.337], [10.113, 2.678, 7.013], [5.676, 0.878, 5.215], [5.096, 1.762, 12.319], [7.445, 2.252, 6.721], [3.807, 10.148, 11.643], [2.158, 2.069, 6.492], [8.192, 3.821, 13.014], [2.629, 6.923, 6.11], [3.574, 1.122, 12.261], [1.363, 6.406, 8.438], [1.763, 6.743, 10.996], [7.486, 5.762, 8.672], [6.693, 7.176, 8.558], [5.198, 10.013, 6.034], [8.108, 0.37, 9.794], [8.448, 8.192, 6.471], [7.98, 5.054, 10.048], [9.813, 6.847, 10.346], [10.499, 6.681, 6.07], [5.989, 3.708, 5.347], [2.668, 2.046, 11.21], [0.691, 8.908, 9.794], [3.377, 1.341, 7.287], [0.665, 9.844, 12.344], [1.363, 6.176, 6.81], [0.226, 8.815, 18.247], [5.959, 2.256, 6.097], [6.41, 9.425, 12.422], [1.162, 3.162, 7.173], [6.44, 9.789, 7.055], [8.889, 5.187, 12.327], [0.816, 7.281, 9.784], [9.087, 10.438, 11.026], [8.837, 1.728, 7.318], [5.156, 6.067, 5.978], [8.263, 9.516, 8.874], [6.666, 4.734, 7.717], [5.213, 7.354, 9.175], [1.744, 5.145, 11.393], [4.788, 8.552, 5.431], [4.494, 7.836, 12.862], [4.979, 5.884, 9.767], [4.737, 2.256, 7.197], [7.384, 2.894, 11.925], [1.644, 3.34, 8.729], [6.424, 5.077, 6.123], [4.934, 9.009, 11.856], [10.272, 3.272, 16.218], [5.357, 3.378, 10.276], [3.033, 4.52, 10.674], [8.926, 6.031, 7.988], [8.643, 1.626, 8.925], [3.774, 10.405, 6.703], [6.106, 2.268, 11.156], [9.417, 5.343, 10.792], [4.245, 7.67, 7.935], [7.83, 5.786, 5.623], [5.184, 8.449, 10.326], [1.404, 4.589, 6.487], [1.801, 4.874, 12.962], [0.247, 10.132, 10.842], [8.938, 6.659, 6.478], [8.978, 0.225, 6.706], [2.899, 1.119, 13.69], [2.813, 1.052, 8.785], [0.319, 4.512, 10.765], [1.926, 1.981, 9.745], [0.64, 1.048, 10.112], [4.63, 4.744, 10.858], [5.089, 5.169, 12.322], [8.029, 9.513, 7.263], [4.846, 5.339, 16.441], [9.658, 1.732, 24.265], [4.41, 9.565, 23.164], [0.911, 8.126, 24.689], [6.159, 1.73, 24.266], [2.64, 9.07, 20.45], [9.658, 6.981, 24.264], [7.484, 10.511, 15.985], [2.66, 8.449, 22.872], [7.908, 9.568, 23.168], [2.659, 6.978, 24.261], [2.447, 7.159, 20.231], [0.906, 5.686, 24.631], [0.909, 4.315, 23.163], [9.528, 5.886, 20.358], [7.904, 5.688, 24.638], [2.629, 5.293, 20.372], [2.593, 4.863, 18.451], [7.91, 2.88, 24.692], [10.317, 7.458, 19.11], [6.159, 3.201, 22.876], [2.534, 4.068, 15.709], [7.91, 8.129, 24.692], [4.408, 8.126, 24.69], [7.907, 4.318, 23.166], [5.513, 2.588, 16.494], [8.0, 8.298, 16.246], [6.516, 8.534, 19.93], [6.568, 7.299, 15.336], [2.659, 3.198, 22.871], [4.407, 2.877, 24.69], [3.851, 3.836, 17.133], [7.904, 0.439, 24.64], [9.647, 0.479, 22.681], [6.526, 1.493, 19.402], [3.786, 2.31, 18.548], [0.911, 2.877, 24.689], [2.654, 0.474, 22.679], [9.968, 1.42, 16.759], [9.447, 1.987, 20.236], [4.406, 4.326, 21.01], [2.92, 0.572, 17.956], [10.114, 0.64, 14.976], [5.203, 7.025, 19.834], [7.916, 9.667, 20.998], [0.909, 9.565, 23.164], [9.658, 8.453, 22.876], [6.154, 0.478, 22.68], [0.906, 0.436, 24.633], [4.409, 4.316, 23.163], [2.656, 5.724, 22.679], [0.79, 4.814, 20.944], [8.828, 6.493, 16.534], [6.159, 6.978, 24.265], [6.153, 5.727, 22.678], [6.154, 5.472, 20.491], [1.852, 9.13, 18.425], [7.723, 6.93, 20.417], [4.409, 0.435, 24.636], [9.995, 10.261, 18.636], [6.16, 8.451, 22.877], [4.619, 9.535, 20.94], [9.646, 5.728, 22.679], [6.324, 1.012, 17.325], [8.03, 3.043, 19.386], [9.658, 3.202, 22.876], [2.659, 1.729, 24.263], [9.606, 0.124, 20.592], [4.408, 5.684, 24.634], [8.177, 2.237, 17.533], [7.961, 4.409, 21.057], [0.799, 9.579, 21.09], [6.993, 7.005, 13.086], [7.168, 8.797, 18.142], [2.751, 0.532, 19.909], [10.249, 8.701, 16.71], [9.283, 4.687, 18.836], [3.62, 6.071, 14.352], [7.262, 4.542, 14.086], [9.266, 2.765, 13.512], [8.787, 8.6, 14.264], [7.169, 4.76, 16.472], [1.467, 1.229, 16.832], [0.567, 8.963, 14.478], [4.619, 1.616, 20.607], [0.565, 5.592, 16.891], [4.688, 10.369, 17.494], [1.179, 2.695, 14.153], [8.037, 0.405, 13.57], [6.402, 4.318, 18.913], [6.69, 0.939, 10.375], [1.613, 7.083, 15.162]]}, "notes_on_the_results": {"known_limit": "Where our DFT code holds a lanthanide's 4f shell in the core, it uses pslibrary's PAW files with an added f projector. That projector was set by agreement with VASP, so a repeat in VASP isn't wholly independent. "}, "run_times": ["melt and quench of 2 cells with the learned potential PET-MAD, 64 runs (164 atoms): 2,032 to 6,404 s each on 4 vCPUs (AMD EPYC, Intel Xeon).", "r²SCAN relaxation in our DFT code, 127 runs (164 atoms): 385 to 2,608 s each on 16 vCPUs (AMD EPYC, Intel Xeon).", "HSE06 single point in our DFT code, 4 runs (164 atoms): 927 to 1,540 s each on 16 vCPUs (AMD EPYC)."]}